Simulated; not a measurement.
{"series": "On GaN(0001), with three Cl for every four top Ga atoms, one Ga atom takes one OiPr after another", "what_changes": "their number", "about": "These values are gathered from the members' own records, and the series may have further members that aren't given here. A pair of members is compared in the methods that have both. The methods disagree on it if two put it in opposite orders, each by more than any stated margin, and it's otherwise too close to tell if one is within that margin. Signs are counted likewise. A percentage is null where the mean size is within the margin. Agreement between methods doesn't show that they're right.", "quantities": [{"quantity": "the energy to take up the last ligand from its acid, in eV", "methods_and_checks": ["A model of a step in thermal atomic layer etching. Materials and reagents are varied systematically, so this pair needn't be a known or workable etch. Each value is the energy of its equation's right side less the left, so a large positive one is a very unfavourable step. What isn't in square brackets is a gas. Each gas is the one written molecule, though some would condense or form dimers, as those of Al and Ga do strongly. Plane-wave PAW DFT, with no zero-point terms. Learned potentials proposed the structures, r²SCAN+rVV10 converged them, and any other method is a single point on those. RPBE has no dispersion term, so can put a state that dispersion binds, as it does a large adsorbed molecule, far too high. This sort missed our check against the temperatures at which chlorosilanes and TiCl₄ begin to etch fluoride powders, which tests only an order. Over 17 cases, the energy of an atom's whole removal from one flat face in r²SCAN+rVV10 put 28 of 38 like pairs (74%) in the measured order, where the mark was 75% and chance gives 50%. Those cases rest on seven slabs, and no other ligand or sort of surface was tested. With two or more ligands on the atom, one search alone can miss a far lower form. "], "members": [{"member": "1", "note": "[surface] + iPrOH → [Ga with 1 OiPr] + HCl. With 1 OiPr, 3 of the surface's own Cl have gone to new sites, and that state's energy includes this, on which the methods can differ much. OiPr is isopropoxide. Its own record lists a doubt.", "r²SCAN+rVV10": 0.37, "HSE06-D3(BJ)": 0.5, "rev-vdW-DF2": 0.4, "RPBE": 1.14, "ωB97M-V": 0.34}, {"member": "2", "note": "[Ga with 1 OiPr] + iPrOH → [Ga with 2 OiPr] + HCl. With 1 OiPr, 3 of the surface's own Cl have gone to new sites, and that state's energy includes this, on which the methods can differ much. With 2 OiPr, 4 of the surface's own Cl have gone to new sites, and that state's energy includes this, on which the methods can differ much. OiPr is isopropoxide. By a learned potential, the surface with 2 OiPr on its Ga atom and 2 Cl fewer is metastable by about 0.3 eV. Its own record lists a doubt.", "r²SCAN+rVV10": 0.78, "HSE06-D3(BJ)": 0.9, "rev-vdW-DF2": 0.83, "RPBE": 1.69, "ωB97M-V": 0.7}], "agreement": {"margin": 0.03, "all methods but RPBE": {"on_each_member's_sign": {"agree": 2, "disagree": 0}, "on_each_pair's_order": {"agree": 1, "disagree": 0}}, "all methods": {"on_each_member's_sign": {"agree": 2, "disagree": 0}, "on_each_pair's_order": {"agree": 1, "disagree": 0}}, "HSE06-D3(BJ) against r²SCAN+rVV10": {"on_each_member's_sign": {"agree": 2, "disagree": 0}, "on_each_pair's_order": {"agree": 1, "disagree": 0}, "mean_difference": 0.125, "mean_absolute_difference_as_percent_of_the_mean_size": 21.7, "mean_absolute_difference_in_changes_between_members_as_percent_of_their_mean_size": 2.4}, "rev-vdW-DF2 against r²SCAN+rVV10": {"on_each_member's_sign": {"agree": 2, "disagree": 0}, "on_each_pair's_order": {"agree": 1, "disagree": 0}, "mean_difference": 0.04, "mean_absolute_difference_as_percent_of_the_mean_size": 7.0, "mean_absolute_difference_in_changes_between_members_as_percent_of_their_mean_size": 4.9}, "ωB97M-V against r²SCAN+rVV10": {"on_each_member's_sign": {"agree": 2, "disagree": 0}, "on_each_pair's_order": {"agree": 1, "disagree": 0}, "mean_difference": -0.055, "mean_absolute_difference_as_percent_of_the_mean_size": 9.6, "mean_absolute_difference_in_changes_between_members_as_percent_of_their_mean_size": 12.2}, "RPBE against r²SCAN+rVV10": {"on_each_member's_sign": {"agree": 2, "disagree": 0}, "on_each_pair's_order": {"agree": 1, "disagree": 0}, "mean_difference": 0.84, "mean_absolute_difference_as_percent_of_the_mean_size": 146.1, "mean_absolute_difference_in_changes_between_members_as_percent_of_their_mean_size": 34.1}}}]}